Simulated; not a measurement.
{"material": "amorphous Y₃₈Zn₃₆Si₂₆ oxide", "family": "silicate glasses and oxynitrides", "design": {"base": "Si", "second": "Zn", "second_percent": 36, "third": "Y", "third_percent": 38, "fourth": null, "fourth_percent": 0, "nitrogen": 0}, "nominal_atomic_percent": {"O": 59.18, "Si": 10.61, "Y": 15.51, "Zn": 14.69}, "method": "One cell of this glass, which learned potentials quenched from the melt and DFT then relaxed. One cell's values scatter about the glass's. Springs kept the hot anions from pairing. So fast a quench leaves more disorder than a real glass has, and the composition may really crystallise or unmix. VASP then calculated the cells in r²SCAN+rVV10 at one k-point, without spin. A cell counts as relaxed if no force is over 0.15 eV/Å. A learned potential proposes how the ions follow a strain or a field, and directions in which it slides are pinned. That can leave one cell's modulus a fifth too high. The moduli are Voigt's averages, an upper bound. Neighbours are counted within 1.32 times the cation's usual distance to its three nearest anions, and their means are over the cations. The mean bond length averages each kind of bond's median. The formation energy is from the elements' crystals and molecules, whose runs had their own cutoff and k-meshes, with no correction. The electrons' responses are plain r²SCAN's. The spectrum is of independent electrons on a finer mesh, with the empty bands raised by HSE06's shift. Tauc's line is fitted where α is 30,000 to 200,000 per cm, and no gap is given where it ends well below the cells' lowest transitions. The index is at 633 nm, from ε∞ in a finite field, with that spectrum's dispersion.", "check_against_measurements": {"summary": "Against measurements on dense films and bulk glasses of oxides and oxynitrides, this method's mean error, and its root-mean-square error in a change, were: density 1% low and 5% (45 cases); Young's modulus 18% low and 21% (29 cases); index 1% high and 3% (34 cases); dielectric constant κ 3% low and 37% (76 cases); Tauc gap 13% low and 23% (31 cases, and 1 with no value). Over amorphous materials of all sorts, they were 1% high and 2% for 50 bond lengths, and 1% high and 13% for 53 coordination numbers. No formation energy or thermal conductivity was compared.", "properties": {"density": {"bar": "met", "least_change_taken_as_resolved": "12%"}, "Young's modulus": {"bar": "missed, with an error in a change of 21% (23% among films), against a bar of 11% and 64% for predicting no change", "least_change_taken_as_resolved": "26%"}, "refractive index": {"bar": "missed, with an error in a change of 4.1% among films, against a bar of 3.5% and 19% for predicting no change", "least_change_taken_as_resolved": "7%"}, "dielectric constant κ": {"bar": "missed, with an error in a change of 37% (45% among films), against a bar of 15% and 90% for predicting no change", "least_change_taken_as_resolved": "57%"}, "Tauc gap": {"bar": "missed, with an error in a change of 23%, against a bar of 9% and 39% for predicting no change", "least_change_taken_as_resolved": "26%"}, "mean bond length": {"bar": "missed, with an error in a change of 2.7% among films, against a bar of 2% and 22% for predicting no change", "least_change_taken_as_resolved": "4%"}, "mean coordination number": {"bar": "missed, with an error in a change of 13% (15% among films), against a bar of 10% and 69% for predicting no change", "least_change_taken_as_resolved": "17%"}}}, "atoms_in_the_cell": {"O": 61, "Si": 11, "Y": 16, "Zn": 15}, "density_g_per_cm3": 4.48, "youngs_modulus_gpa": 92.432, "mean_coordination": 5.024, "mean_bond_length_angstrom": 2.069, "formation_energy_ev_per_atom": -2.924, "static_dielectric_constant": 11.526, "refractive_index": 1.836, "tauc_gap_ev": 4.291, "bulk_modulus_gpa": 82.853, "shear_modulus_gpa": 35.17, "electronic_dielectric_constant": 3.289, "hse06_gap_between_levels_at_gamma_ev": 4.356, "failures": [], "structure_from_the_learned_potential": {"cubic_cell_side_angstrom": 11.104, "positions_angstrom": {"O": [[5.776, 8.34, 0.906], [5.517, 7.953, 9.204], [0.293, 4.961, 3.169], [11.007, 3.425, 0.085], [6.541, 2.257, 5.124], [0.465, 3.68, 7.719], [1.569, 2.135, 1.715], [4.758, 1.232, 10.044], [11.018, 9.165, 8.225], [11.033, 0.917, 4.303], [8.644, 8.756, 10.17], [6.57, 2.813, 8.238], [9.517, 2.975, 3.854], [9.422, 9.021, 5.152], [10.393, 5.405, 5.939], [2.374, 5.214, 9.66], [0.754, 7.866, 6.053], [7.186, 3.838, 2.632], [7.097, 5.319, 9.18], [10.107, 1.7, 1.792], [6.87, 10.597, 9.401], [2.868, 4.622, 1.168], [3.561, 9.555, 0.05], [6.992, 10.321, 5.761], [2.55, 5.625, 6.647], [3.321, 7.984, 2.136], [4.121, 0.56, 4.84], [2.014, 3.167, 4.576], [0.432, 0.694, 10.892], [2.938, 8.993, 4.465], [1.983, 0.266, 6.031], [8.973, 10.51, 7.199], [5.664, 3.325, 0.375], [2.316, 10.327, 8.906], [10.217, 5.801, 9.296], [7.713, 8.069, 6.965], [0.618, 9.148, 10.575], [8.518, 0.491, 3.467], [4.463, 7.74, 6.529], [8.098, 9.285, 2.138], [3.577, 2.219, 6.941], [6.048, 10.721, 3.2], [8.583, 5.867, 3.785], [7.373, 0.348, 1.009], [8.834, 1.632, 9.291], [1.99, 7.683, 8.703], [1.928, 10.276, 2.4], [3.868, 6.815, 11.012], [8.161, 3.759, 0.27], [0.833, 7.978, 3.173], [6.615, 5.065, 6.577], [2.425, 2.43, 9.774], [4.719, 4.541, 8.394], [1.245, 6.635, 0.387], [6.211, 7.706, 4.288], [11.082, 0.744, 7.91], [4.51, 10.833, 7.176], [6.577, 5.791, 0.998], [9.016, 2.699, 6.418], [4.034, 1.888, 2.572], [9.609, 6.508, 1.374]], "Si": [[2.556, 5.775, 0.057], [1.297, 9.08, 9.068], [8.248, 9.413, 6.193], [0.247, 1.989, 0.761], [9.808, 1.429, 3.384], [6.31, 4.416, 8.059], [6.781, 4.185, 1.119], [3.516, 0.689, 6.345], [7.493, 10.756, 2.502], [4.161, 8.245, 0.774], [2.223, 8.804, 3.043]], "Y": [[0.078, 10.249, 6.251], [7.406, 1.231, 6.806], [3.663, 2.49, 0.595], [10.303, 7.424, 10.691], [10.36, 7.059, 4.603], [9.506, 4.385, 2.077], [3.854, 6.583, 8.344], [6.942, 1.683, 10.375], [9.707, 10.733, 9.349], [11.029, 3.414, 5.506], [5.115, 9.513, 4.955], [0.525, 6.083, 7.58], [7.359, 7.271, 2.56], [7.747, 4.017, 4.906], [2.27, 1.041, 3.677], [4.638, 10.259, 9.271]], "Zn": [[1.719, 10.346, 0.493], [0.467, 6.485, 2.056], [4.149, 2.645, 8.756], [5.504, 1.529, 3.72], [10.057, 2.44, 8.071], [8.829, 4.712, 9.861], [1.923, 3.982, 2.779], [2.638, 7.557, 5.803], [6.126, 6.621, 10.454], [7.243, 9.593, 0.191], [1.024, 3.795, 9.596], [6.261, 6.946, 6.057], [7.277, 8.666, 8.733], [1.517, 1.023, 8.935], [2.908, 3.851, 6.188]]}}, "structure_relaxed_by_dft": {"cubic_cell_side_angstrom": 11.098, "positions_angstrom": {"O": [[5.78, 8.346, 0.898], [5.517, 7.938, 9.195], [0.291, 4.959, 3.169], [10.982, 3.425, 0.084], [6.53, 2.264, 5.134], [0.474, 3.673, 7.716], [1.555, 2.138, 1.718], [4.756, 1.227, 10.04], [11.001, 9.154, 8.213], [11.027, 0.923, 4.312], [8.632, 8.744, 10.157], [6.583, 2.813, 8.237], [9.511, 2.977, 3.861], [9.421, 9.015, 5.13], [10.391, 5.384, 5.925], [2.385, 5.208, 9.65], [0.744, 7.859, 6.047], [7.169, 3.84, 2.643], [7.136, 5.305, 9.185], [10.09, 1.697, 1.797], [6.878, 10.6, 9.38], [2.87, 4.616, 1.163], [3.55, 9.551, 0.039], [6.982, 10.314, 5.744], [2.558, 5.631, 6.64], [3.333, 7.994, 2.145], [4.122, 0.562, 4.837], [2.015, 3.166, 4.575], [0.419, 0.689, 10.885], [2.916, 9.012, 4.477], [1.984, 0.287, 6.032], [8.969, 10.51, 7.178], [5.649, 3.322, 0.373], [2.311, 10.317, 8.883], [10.241, 5.77, 9.303], [7.712, 8.067, 6.953], [0.598, 9.15, 10.562], [8.503, 0.489, 3.479], [4.464, 7.749, 6.531], [8.099, 9.282, 2.136], [3.592, 2.231, 6.944], [6.031, 10.716, 3.184], [8.578, 5.857, 3.782], [7.374, 0.356, 1.007], [8.846, 1.636, 9.317], [1.976, 7.669, 8.696], [1.924, 10.28, 2.396], [3.874, 6.813, 11.011], [8.154, 3.738, 0.284], [0.838, 7.968, 3.169], [6.608, 5.067, 6.58], [2.421, 2.424, 9.78], [4.731, 4.55, 8.418], [1.251, 6.642, 0.383], [6.211, 7.708, 4.284], [11.073, 0.738, 7.897], [4.521, 10.84, 7.175], [6.58, 5.788, 0.995], [9.008, 2.687, 6.418], [4.018, 1.906, 2.588], [9.596, 6.511, 1.375]], "Si": [[2.561, 5.774, 0.056], [1.289, 9.071, 9.056], [8.246, 9.409, 6.173], [0.232, 1.987, 0.762], [9.796, 1.428, 3.39], [6.322, 4.418, 8.069], [6.77, 4.177, 1.123], [3.522, 0.7, 6.344], [7.487, 10.751, 2.498], [4.162, 8.245, 0.77], [2.22, 8.808, 3.043]], "Y": [[0.085, 10.237, 6.241], [7.391, 1.224, 6.803], [3.659, 2.473, 0.605], [10.292, 7.413, 10.676], [10.358, 7.047, 4.593], [9.496, 4.382, 2.085], [3.853, 6.587, 8.344], [6.943, 1.691, 10.375], [9.699, 10.722, 9.337], [11.029, 3.386, 5.512], [5.109, 9.516, 4.94], [0.521, 6.073, 7.568], [7.361, 7.264, 2.556], [7.747, 4.02, 4.915], [2.262, 1.039, 3.684], [4.636, 10.265, 9.263]], "Zn": [[1.701, 10.341, 0.493], [0.462, 6.477, 2.044], [4.144, 2.659, 8.766], [5.503, 1.539, 3.72], [10.049, 2.441, 8.077], [8.867, 4.643, 9.852], [1.924, 3.98, 2.778], [2.634, 7.56, 5.808], [6.152, 6.614, 10.443], [7.237, 9.59, 0.181], [1.026, 3.802, 9.6], [6.245, 6.944, 6.057], [7.269, 8.67, 8.715], [1.516, 1.026, 8.924], [2.922, 3.858, 6.177]]}}, "run_times": ["melt and quench on the learned potential PET-MAD-S 1.6 (with VASP's single points, to correct its pressure), 6 runs (100 to 103 atoms): 8,020 to 12,089 s each on 4 vCPUs (AMD EPYC).", "r²SCAN+rVV10 relaxation in VASP, 6 runs (100 to 103 atoms): 512 to 2,275 s each on 16 vCPUs (AMD EPYC, Intel Xeon).", "r²SCAN response to a field in VASP, 4 runs (103 atoms): 1,211 to 3,146 s each on 16 vCPUs (AMD EPYC, Intel Xeon).", "r²SCAN+rVV10 force constants in VASP, 4 runs (103 atoms): 1,315 to 1,425 s each on 16 vCPUs (AMD EPYC, Intel Xeon).", "r²SCAN+rVV10 elastic constants in VASP, 6 runs (100 to 103 atoms): 2,186 to 2,808 s each on 16 vCPUs (AMD EPYC).", "HSE06 levels in VASP, 4 runs (103 atoms): 202 to 441 s each on 16 vCPUs (AMD EPYC, Intel Xeon).", "r²SCAN optical spectrum in VASP, 4 runs (103 atoms): 821 to 1,293 s each on 16 vCPUs (AMD EPYC)."]}